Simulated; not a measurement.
{"formula": "Ca2B2O5", "space_group": "P2_1/c", "property": "band gap", "method": {"name": "HSE06, without phonons or spin–orbit coupling, but for the values that name the coupling", "program": "dft"}, "notes": ["HSE06's band edges were sought on its k-mesh, at points where the ground state's bands lie at or near their edges, and where its own levels pointed to a narrower gap. So a place that symmetry doesn't fix is usually taken from those bands, and is only rough.", "Coordinates of k are in the reciprocal axes of the conventional cell."], "values": {"band_gap_eV": 6.52, "gap_type": "indirect", "valence_top_at": "near k = (0, 0.43, 0)", "conduction_bottom_at": "Γ", "least_direct_gap_eV": 6.65, "least_direct_gap_at": "Γ", "band_gap_with_spin_orbit_eV": 6.52}, "structure": {"cell": {"a": 3.543, "b": 6.344, "c": 19.254, "beta": 92.43}, "sites": [["Ca", "4e", 0.2136, 0.0535, 0.2893], ["Ca", "4e", 0.2517, 0.1905, 0.562], ["B", "4e", 0.3231, 0.7496, 0.0824], ["B", "4e", 0.3368, 0.5362, 0.3436], ["O", "4e", 0.2123, 0.7369, 0.3521], ["O", "4e", 0.259, 0.6919, 0.0152], ["O", "4e", 0.2659, 0.6117, 0.1349], ["O", "4e", 0.2982, 0.0733, 0.7831], ["O", "4e", 0.4684, 0.5464, 0.5962]], "relaxed_in": "r²SCAN", "starting_structure": "a measured one from the Crystallography Open Database"}, "ground_state": {"method": "r²SCAN", "program": "dft", "energy_above_hull_meV_per_atom": 0, "band_gap_eV": 5.37, "magnetic_order": "none"}, "notes_on_the_results": {"notes": ["Spin–orbit coupling doesn't change the gap in r²SCAN on this structure, and so is taken not to change HSE06's."], "on_the_method": {"known_error": "In our tests on 19 crystals other than halides to which it gave over 6 eV, HSE06 missed the measured gap, mostly an edge of absorption, by 0.65 eV on average, and was usually too narrow."}}, "run_times": {"this_property": ["HSE06 single point with band energies (36 atoms, 18 k-points, bands at 7 k-points): 41 s on 16 vCPUs (AMD EPYC).", "r²SCAN+SOC single point with band energies (36 atoms, 24 k-points, with a search for the band edges over many further k-points): 50 s on 16 vCPUs (Intel Xeon).", "Together these used 24 vCPU-minutes.", "Of these, the runs added for a study of the band edges with spin–orbit coupling (methods run: r²SCAN+SOC) used 13 vCPU-minutes.", "A calculation may also rest on runs that weren't added for it."]}}